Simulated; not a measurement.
{"formula": "NaSn2(PO4)3", "space_group": "R-3c", "property": "point defect", "of": {"defect": "Al on Sn's site"}, "method": {"name": "r²SCAN supercell at one k-point, searched from several starting structures in PBEsol, relaxed in VASP, given its energies by single points in our DFT code, corrected for its size, and set against HSE06's band edges", "program": "VASP 6.6.1 for the supercells' structures, with our DFT code for their energies, our DFT code for the band edges and the permittivity, and pydefect 0.10.1 for the correction", "known_error": "Twenty-four acceptors' levels were 0.26 eV from measured ones on average, and mostly too deep, and localised holes were up to 0.8 eV too deep; formation energies were 0.5 eV off for Schottky and Frenkel pairs, nearly all in halides, and a like calculation of neutral oxygen vacancies was 0.8 eV off. All those tests but the oxygen vacancies' had VASP's energies for the supercells, and not our DFT code's. The cells weren't relaxed again in our DFT code, which would usually change the energies only slightly. A capture's relaxation and emission peak are more sensitive to that."}, "notes": ["Charges from +1 to −1 were calculated, in a supercell of 108 atoms whose images lie 8.9 Å apart. There, at one mean-value k-point, away from Γ, VASP relaxed nine defect structures with PBEsol, and then, with r²SCAN, the best at each charge that the defect held. A relaxation stops, often at its first step in the second functional, once it is predicted to gain under 4 meV more in the first or 8 meV in the second, and that gain is counted. One that runs out of steps may have up to 50 meV left. The size correction (after Kumagai and Oba) uses a static permittivity of 6.2 to 6.7 by axis.", "The remaining notes are on the crystal's structure and ground state.", "The gap in r²SCAN is typically 20 to 30% too narrow, by our tests."], "caution": "Some of these results are doubtful; see the notes after them.", "values": {"host_band_gap_eV": 5.36, "stable_charges": [0, -1], "further_charges_may_be_stable": true, "transition_levels": [{"charges": "0/-1", "above_valence_band_eV": 1.74, "below_conduction_band_eV": 3.62, "kind": "hole localised at the defect"}], "formation_energy_with_fermi_level_at_valence_band_top_eV": {"0": 1.4, "-1": 3.14}, "formation_energy_with_fermi_level_in_mid_gap_eV": 0.46, "growth_for_these_energies": {"favours_the_defect": "most", "chemical_potentials_from_elements_at_0_K_eV": {"Al": -7.35, "Sn": -3.86}, "in_equilibrium_with": ["O₂ gas at 1000 K and 1 bar", "solid AlPO₄ from the Materials Project", "solid NaAlP₂O₇ from the Materials Project"]}, "unpaired_electrons": {"0": 1, "-1": 0}, "capture_of_a_carrier": {"charge_before": 0, "captures": "electron", "zero_phonon_line_eV": 3.62, "relaxation_energy_eV": 1.49, "mean_phonon_energy_meV": 88, "huang_rhys_factor": 16.8, "classical_barrier_to_nonradiative_capture_eV": 0.77, "emission_peak_if_radiative_eV": 2.13, "emission_width_at_300_K_eV": 0.88}}, "structure": {"cell": {"a": 8.673, "c": 22.231}, "sites": [["Na", "6b", 0, 0, 0], ["Sn", "12c", 0, 0, 0.1452], ["P", "18e", 0.2926, 0, 0.25], ["O", "36f", 0.0182, 0.2053, 0.1929], ["O", "36f", 0.0222, 0.1887, 0.9146]], "relaxed_in": "r²SCAN", "starting_structure": "a calculated one from the Materials Project"}, "ground_state": {"method": "r²SCAN", "program": "our DFT code", "energy_above_hull_meV_per_atom": 0, "magnetic_order": "none"}, "notes_on_the_results": {"notes": ["Aligned by the mean electrostatic potential, HSE06's valence-band top lies 0.88 eV below r²SCAN's, and its conduction-band bottom 0.28 eV above r²SCAN's, whose gap is 4.20 eV with the supercell's settings. These values leave out spin–orbit coupling, which hardly changes the ground state's gap. Unless it is said below, a deep level stays put while those edges move, so its depth changes by that edge's shift.", "The formation energies and levels are from single points in our DFT code with r²SCAN, at the same k-point, on the structures that VASP relaxed: the perfect cell's and the defect's at charges of +1, 0 and −1, and also as the trapped hole distorts it. The elements' energies are our DFT code's too, as the chemical potentials are. The structures, the spins, the orbitals that decide which states count and the relaxation that follows a capture are VASP's. So are r²SCAN's own gap and band edges above, and the energy by which the perfect crystal traps a carrier, which therefore compares only roughly with the energies here.", "At the level (0/−1) the hole is localised on a single O (one with 1 Al, 1 Na and 1 P neighbours). Its energy is taken from the orbital that it empties, in the distorted cell with that orbital filled, since r²SCAN would spread it out, and moves with the valence-band top from r²SCAN to HSE06. It isn't known whether the defect can turn positive, since no starting structure put a second hole into the first one's distortion.", "At a charge of −1, it has 6 O at 1.88 to 1.93 Å, where Sn had 6 O at 2.01 to 2.04 Å. At a charge of 0 the defect has the localised hole. 73% of its orbital is on one O, with 14% on another O nearby. The first O's bond to P, of 1.51 Å, lengthens by 0.09 Å, its bond to Al, of 1.91 Å, lengthens by 0.24 Å, and its bond to Na, of 2.43 Å, lengthens by 0.16 Å.", "At a charge of 0 the defect can capture an electron from the conduction-band bottom, which frees 3.62 eV. The atoms then move, by 2.6 amu^½ Å in mass-weighted distance, and give 1.49 eV to phonons, so the emission peaks at 2.13 eV. Of that relaxation, 0.37 eV is the correction for the cell's size, mostly for the ions' polarisation beyond it. The motion and its forces are only those within the cell. By the forces that set off that motion, the phonons' mean energy is 88 meV, and so the Huang–Rhys factor is 17. That makes the band 0.85 eV wide at half its height in the cold, and 0.88 eV at 300 K. The two states' parabolas cross 0.77 eV up, which is the classical barrier to capture without light. Any error in HSE06's gap passes into these energies. Stiff modes rule the phonons' mean energy, so the Huang–Rhys factor is a lower bound. The electron is taken from its band's edge, though by this method it first traps itself in this crystal, by 0.57 eV, which would lower the zero-phonon line by as much. In our tests in GaN, this method's emission peaks were 0.15 to 0.9 eV too low.", "By this method a hole also traps itself in the perfect crystal, by 0.67 eV, so no more than the rest of its depth binds it to the defect.", "O₂ is taken as no richer than at 1000 K and 1 bar, and all else is at 0 K. With the Fermi level less than 2.22 eV below the conduction-band bottom its energy is below zero, so it would form until it had pushed the Fermi level back.", "Only the nearest neighbours are listed, so longer bonds may be left out. HSE06 often makes so wide a gap too narrow, by a few tenths of an eV or, in the widest, by over 2 eV, so levels may lie further from one edge or both than is given, and one just inside the true gap may be missed. The edges' error also passes into the formation energies of charged states, and of those with a shallow or localised carrier.", "Another form of this crystal is 1 meV per atom lower, so this one may be unstable to a distortion that this supercell can't hold."]}, "run_times": {"this_property": ["Our DFT code, r²SCAN single point (36 atoms, 25 k-points): 17 s on 4 vCPUs (Intel Xeon).", "Our DFT code, HSE06 single point (36 atoms, 16 k-points): 93 s on 16 vCPUs (Intel Xeon).", "Our DFT code, r²SCAN single point with band energies (36 atoms, 50 k-points, bands at 4 k-points): 30 s on 16 vCPUs (Intel Xeon).", "Our DFT code, r²SCAN DFPT Γ-point phonons, permittivity and Born charges with their ground state (36 atoms, 25 k-points, further k-points of its own for the field's response): 47 s on 16 vCPUs (AMD EPYC).", "pydefect, finite-size charge corrections, 18 runs: 2 to 6 s each on 4 vCPUs (AMD EPYC), summing to 54 s.", "Our DFT code, r²SCAN single point, 5 runs (108 atoms, 1 k-point): from 25 s to 83 s (spin-polarised) on 4 vCPUs (Intel Xeon), summing to 4.5 min.", "Our DFT code, r²SCAN single point with band energies (36 atoms, 50 k-points, bands at 13 k-points): 29 s on 4 vCPUs (Intel Xeon).", "Its runs, timed or not, include those on the perfect crystal, and any on an element, but not those behind its hull of competing phases."]}}